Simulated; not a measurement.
{"formula": "TaW3", "space_group": "Fm-3m", "property": "vacancy", "of": {"defect": "W vacancy", "site": ["W", "8c", 0.25, 0.25, 0.25], "charge": 0}, "method": {"name": "r²SCAN supercell, relaxed in a fixed cell", "program": "dft", "known_error": "In 25 pure metals the vacancy's energy was 0.3 eV from the measured one on average and up to 1.1 eV off; no alloy or metallic compound was checked, and of magnetic compounds only two oxides, whose O vacancies were 0.3 and 0.9 eV too high."}, "notes": ["It is in a supercell of 64 atoms that repeats every 11.1 Å.", "In the compound the chemical potential of W is at most its element's, and wherever it is lower, the vacancy costs less by as much.", "An element's sites are numbered in the order in which the structure lists them.", "The values leave out spin–orbit coupling."], "values": {"formation_energy_with_its_atom_put_in_its_element_eV": 3.9, "the_same_with_no_atom_moved_eV": 4.19, "element_as": "bcc W (space group Im-3m)", "change_of_net_moment_muB": 0.0}, "structure": {"cell": {"a": 6.39}, "sites": [["Ta", "4a", 0, 0, 0], ["W", "4b", 0.5, 0.5, 0.5], ["W", "8c", 0.25, 0.25, 0.25]], "relaxed_in": "r²SCAN", "starting_structure": "an ordered model of a disordered alloy, made by putting other elements into a structure from the Materials Project or the Crystallography Open Database and relaxing it with the learned potential PET-OMat"}, "ground_state": {"method": "r²SCAN", "program": "dft", "energy_above_hull_meV_per_atom": 6, "magnetic_order": "none"}, "notes_on_the_results": {"notes": ["Of the sites that DFT relaxed, the cheapest is W2.", "Relaxing moves the nearest atoms: 4 Ta by 0.12 Å inwards on average; 10 W by 0.01 Å outwards on average.", "The final run's finer k-points raised the vacancy's energy by 0.20 eV, which is included. A learned potential (PET-OMat) gave DFT its first guess, and found no other low minimum by pushing the atoms around this vacancy. A further site was relaxed only with that potential, which puts W1 higher, though it can misrank them."]}, "run_times": {"this_property": ["The learned potential PET-OMat, relaxations of a supercell with a vacancy (63 atoms, 2 defect positions): 28 s on 16 vCPUs (AMD EPYC).", "r²SCAN relaxation in a fixed cell, 2 runs (3×3×3 k-mesh, 4 steps): 37 s (64 atoms) and 39 s (63 atoms) on 16 vCPUs (AMD EPYC).", "r²SCAN single point, 4 runs (63 atoms): from 26 s (3×3×3 k-mesh) to 1.8 min (6×6×6 k-mesh) on 16 vCPUs (AMD EPYC), summing to 4.2 min.", "r²SCAN single point, 2 runs (4 atoms): 4 s (432 k-points) and 6 s (3,456 k-points) on 4 vCPUs (AMD EPYC).", "Together these used 95 vCPU-minutes.", "Its runs, timed or not, include those on the perfect crystal, but not any shared ones behind its element's energy."]}}